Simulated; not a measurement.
{"formula": "LaIr2Ga5", "space_group": "Immm", "property": "Mössbauer parameters", "of": {"nucleus": "193Ir"}, "method": {"name": "r²SCAN", "program": "dft", "known_error": "These runs use's own PAW data, which differ from the ground state's."}, "notes": ["Spin–orbit coupling is left out, which can move the gradients at and beside Ir. In our tests it moved some heavy elements' by next to nothing, and Bi's in Bi₂Se₃ by over half."], "structure": {"cell": {"a": 4.1, "b": 7.146, "c": 10.095}, "sites": [["La", "2a", 0, 0, 0], ["Ir", "4j", 0.5, 0, 0.2653], ["Ga", "2d", 0.5, 0, 0.5], ["Ga", "8l", 0, 0.194, 0.3478]], "relaxed_in": "r²SCAN", "starting_structure": "a calculated one from the Alexandria database"}, "values": {"sites": {"Ir": {"isomer_shift_mm_per_s": 0.52, "quadrupole_splitting_mm_per_s": -1.15, "Vzz_1e21_V_per_m2": -7.43, "asymmetry": 0.09, "Vzz_axis": "along c (towards a neighbouring Ga)"}}}, "ground_state": {"method": "r²SCAN", "program": "dft", "energy_above_hull_meV_per_atom": 54, "magnetic_order": "none"}, "notes_on_the_results": {"notes": ["The parameters are for atoms at rest. Velocities are for the γ ray of 73 keV. The splitting has the sign of eQVzz, for the ground level's tabulated quadrupole moment Q of +751 mb (Stone, IAEA, INDC(NDS)-0833, 2021).", "By Löwdin's projections in the DFT code, Ir's d orbitals hold 8.14 electrons, and dxy + dx²−y² − (dxz + dyz)/2 − dz² is +0.06, with z along the axis of Vzz. These counts move charge from anions to cations, so they compare only between sites with like neighbours, and to about 0.03 electron. A positive imbalance makes Vzz more positive, but uneven p orbitals, which aren't counted, often outweigh it.", "The isomer shift is against Ir metal, from the density at the nucleus by a straight line that is fitted to the measured shifts of 7 sites. So few sites make the known error itself unsure, and five of them are complex ions, which we calculated in salts of our own choice."]}, "run_times": {"this_property": ["r²SCAN single point with electric field gradients (8 atoms, 2,560 k-points): 45 s on 4 vCPUs (Intel Xeon).", "r²SCAN single point with electric field gradients on a coarser k-mesh as a check (8 atoms, 1,536 k-points): 46 s on 4 vCPUs (Intel Xeon).", "r²SCAN single point (8 atoms, 576 k-points): 27 s on 4 vCPUs (AMD EPYC).", "Together these used 7.9 vCPU-minutes."]}}